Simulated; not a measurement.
{"formula": "NiAl6", "space_group": "Cmcm", "property": "optical response and colour of a metal", "method": {"name": "r²SCAN", "program": "dft", "known_error": "In our tests on 21 metals, its reflectance near 633 nm missed the measured one by 4 percentage points in the median, but by 19 to 28 in copper, TiN and AuAl₂, and in an earlier test by 38 in VN."}, "notes": ["The spectrum is that of independent particles, without local fields or spin–orbit coupling. The free electrons' damping isn't calculated, but taken as 0.1 eV. The transitions between bands are smeared by 0.1 eV, and their lifetimes, which would smooth peaks and dips, are left out.", "A reflectance is a flat surface's at normal incidence, and the colour is that of its mirror reflection in daylight. They and ε are means over polarisations. The film is free-standing and has that mean ε, and the sunlight is AM1.5G. The sphere is far smaller than the wavelength, and a value for a range is a mean over photon energy.", "The lowest plasmon is taken as the first energy at which ε₁ rises through zero with an ε₂ under 2, or under 5 if that zero is sharp. The strongest peak of energy loss can lie far higher. Over 8 eV ε₁ often grazes zero, so the plasmon can be many eV wide, and another zero could have counted. Its energy hasn't been tested against measurement."], "values": {"unscreened_plasma_energy_of_free_electrons_eV": 6.21, "least_unscreened_plasma_energy_over_polarisations_eV": 5.26, "polarisation_of_plasmon_and_onset": "along a", "lowest_plasmon_eV": 16.77, "interband_onset_eV": null, "reflectance_percent": {"450 nm": 76, "550 nm": 79, "633 nm": 81, "650 nm": 82}, "permittivity_at_633_nm": {"ε1": -32, "ε2": 27}, "interband_ε2": {"0.5 eV": 247, "0.75 eV": 142, "1 eV": 78, "1.25 eV": 60, "1.5 eV": 45, "2 eV": 26, "3 eV": 14, "5 eV": 4.5}, "plasmonic_quality_−ε1/ε2_at_633_nm": 1.2, "colour_CIELAB": {"L*": 91, "a*": 1, "b*": 2, "C*": 3}, "sunlight_absorbed_by_an_opaque_piece_percent": 18, "daylight_through_a_10_nm_film_percent": 13, "width_of_hyperbolic_range_eV": 0.0, "absorption_of_a_small_sphere_in_water_um2_per_um3": {"400 to 700 nm": 7.4, "700 to 1350 nm": 1.5}, "mean_interband_ε2_from_800_to_2500_nm": 102}, "structure": {"cell": {"a": 7.532, "b": 6.295, "c": 8.849}, "sites": [["Ni", "4c", 0, 0.0328, 0.25], ["Al", "8e", 0.1812, 0, 0], ["Al", "8f", 0, 0.3577, 0.1026], ["Al", "8g", 0.1831, 0.7049, 0.25]], "relaxed_in": "r²SCAN", "starting_structure": "a calculated one from the Alexandria database"}, "ground_state": {"method": "r²SCAN", "program": "dft", "energy_above_hull_meV_per_atom": 84, "magnetic_order": "none"}, "notes_on_the_results": {"notes": ["The free electrons' plasma energy is 6.21 eV (6.7 along a, 5.3 along b and 6.6 along c). The plasmon is given for light polarised along a, where the crystal conducts best. With the transitions between bands, the lowest plasmon lies at 16.77 eV, where that polarisation's ε₁ rises through zero and ε₂, with the free electrons' part, is 0.20.", "For light polarised along a, the ε₂ of the transitions between bands is already over 1 at 0.3 eV, the lowest energy that is looked at, so no onset is given. A clear window, in which it stays under 1 just above the plasmon, is looked for only where the plasmon lies under 5 eV.", "At 633 nm, depending on the polarisation, it reflects 79% along a, 82% along b and 84% along c, a contrast of 5 points.", "The absorption of a small sphere of it in water has no strong, clear peak between 0.5 and 5 eV, but rises to 52 μm² per μm³ by 5 eV. The sphere's plasmon needs ε₁ near −3.5 and a small ε₂."]}, "run_times": {"this_property": ["r²SCAN single point with independent-particle optics (14 atoms, 294 k-points, 147-point k-mesh for the optics, 112 bands, k·p interpolation between the k-points): 2.2 min on 4 vCPUs (AMD EPYC)."]}}